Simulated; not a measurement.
{"formula": "LaCrSbO6", "space_group": "Cc", "property": "orbital make-up of the electronic states", "method": {"name": "r²SCAN+U (U = 1 eV on Cr), with Löwdin's projections of the states", "program": "our DFT code", "known_error": "In our tests on eleven compounds of Cr to Ni, VASP's U, which acts on other orbitals than our DFT code's, gave the d states 1 to 9 points more of the valence edge, in one made the lowest empty state another band's, and moved the d states' centre up by up to 0.4 eV and the anion's p down by up to 0.6 in the five where those were compared, while another choice of orbitals often changes a share by 10 to 60% of itself."}, "notes": ["Our DFT code projects the states on free atoms' orbitals, made orthogonal by Löwdin's method, and our own script averages over energy, so counts and shares are approximate.", "A shell's centre is the mean energy of the middle 80% of its filled states, over all its element's atoms, and its marks are the means around their 10% and 90% points. Its count includes its share of the bonds, so a formally empty shell has one too.", "What a shell has below the lowest energy that is counted, as in the 2s bands of N, O and F, is left out, so its count can be short.", "Energies are from the valence-band top, and states are counted down to −12 eV, or −17 for Sb 5s. A shell may have gaps between its marks, so its centre is a mean and needn't be a level. Weight in a distant band can pull a mark far out, and the centre too.", "The U lowers the filled states of the shell that it acts on and raises the empty ones, so these figures depend on its size.", "The shares of the highest filled and the lowest empty state are means over any states that are degenerate with them. Those within 0.3 eV can differ, since a flatter band nearby can outweigh that state.", "The rest of the states lies in shells that aren't named, such as most elements' outer s, or in no orbital, as between the atoms. Most metals' empty p shells aren't projected on, so their neighbours' counts and shares take in part of that weight.", "The d shell of La is wide enough to take in part of the neighbours' states, so its weight in the filled states can be too high.", "The f shell of La is empty in the free atom, so its count is mixed in from other states, and its weight in the filled states depends much on the projection.", "These states are calculated without spin–orbit coupling, which would split Sb 5p.", "The remaining notes are on the crystal's structure and ground state.", "In our tests on oxides, the gap in r²SCAN with a U missed measured ones by 0.5 eV on average, and was about as often too wide as too narrow.", "r²SCAN+U can choose the wrong magnetic order, or give one to a crystal that really has none.", "With a U, an order of the d orbitals can distort a crystal far more than it really does."], "caution": "The crystal's structure or ground state is in some doubt; see the notes after the results.", "values": {"filled_shells": {"La 5d": {"electrons_per_atom": 1.0, "centre_eV": -3.09, "lower_mark_eV": -5.3, "upper_mark_eV": -1.2}, "La 4f": {"electrons_per_atom": 0.2, "centre_eV": -2.04, "lower_mark_eV": -4.4, "upper_mark_eV": -0.8}, "Cr 3d": {"electrons_per_atom": 3.9, "centre_eV": -2.81, "lower_mark_eV": -5.2, "upper_mark_eV": -0.2}, "Sb 5s": {"electrons_per_atom": 0.7, "centre_eV": -7.84, "lower_mark_eV": -8.3, "upper_mark_eV": -5.4}, "Sb 5p": {"electrons_per_atom": 1.0, "centre_eV": -4.77, "lower_mark_eV": -5.4, "upper_mark_eV": -2.4}, "O 2p": {"electrons_per_atom": 4.9, "centre_eV": -2.63, "lower_mark_eV": -5.2, "upper_mark_eV": -1.0}}, "shares_within_0.3_eV_of_the_valence_band_top_percent": {"O 2p": 49, "Cr 3d": 45, "La 5d": 2, "Sb 5p": 1, "La 4f": 1, "Sb 5s": 1, "the rest": 3}, "shares_within_0.3_eV_of_the_conduction_band_bottom_percent": {"Cr 3d": 64, "O 2p": 29, "La 5d": 1, "Sb 5p": 1, "La 4f": 1, "Sb 5s": 1, "the rest": 3}, "shares_of_the_highest_filled_state_percent": {"O 2p": 51, "Cr 3d": 43, "La 5d": 1, "La 4f": 1, "the rest": 4}, "shares_of_the_lowest_empty_state_percent": {"Cr 3d": 65, "O 2p": 28, "La 5d": 2, "Sb 5p": 1, "Sb 5s": 1, "the rest": 3}}, "structure": {"cell": {"a": 5.131, "b": 8.992, "c": 10.411, "beta": 90.74}, "sites": [["La", "4a", 0, 0.0049, 0], ["Cr", "4a", 0.0004, 0.3355, 0.2501], ["Sb", "4a", 0.0109, 0.3356, 0.75], ["O", "4a", 0.1355, 0.4978, 0.1439], ["O", "4a", 0.1896, 0.1875, 0.1474], ["O", "4a", 0.2118, 0.1878, 0.6447], ["O", "4a", 0.322, 0.3127, 0.3525], ["O", "4a", 0.3288, 0.3145, 0.8561], ["O", "4a", 0.3933, 0.0109, 0.8548]], "relaxed_in": "r²SCAN+U (U = 1 eV on Cr)", "starting_structure": "a calculated one from the Alexandria database"}, "ground_state": {"method": "r²SCAN+U", "program": "our DFT code", "energy_above_hull_meV_per_atom": 22, "magnetic_order": "antiferromagnetic"}, "notes_on_the_results": {"notes": ["The remaining notes are on the crystal's structure and ground state.", "The crystal's relaxation began in space group P-31c with 18 atoms in the primitive cell, and didn't keep that symmetry.", "Learned potentials relaxed some other structures of this formula and put them higher, and DFT didn't calculate them, so one may still be lower.", "The electrons with a U may settle in several states, and this is the lowest that a search found in this cell."]}, "run_times": {"this_property": ["Our DFT code, r²SCAN+U single point with density of states (36 atoms, 45 k-points, 462-point k-mesh for the density of states, spin-polarised): 4.1 min on 16 vCPUs (AMD EPYC)."]}}